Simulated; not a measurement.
{"formula": "BiCuPtS3", "space_group": "P2_12_12_1", "property": "point defect", "of": {"defect": "Cu vacancy"}, "method": {"name": "HSE06 supercell at one k-point, with the atoms held where r²SCAN left them after a search in PBEsol, and corrected for its size", "program": "VASP 6.6.1, with our DFT code for the band gap and the permittivities, and pydefect 0.10.1 for the correction", "known_error": "This sort of defect wasn't checked systematically, but donors' levels deeper than 0.1 eV were 0.3 eV from measured ones on average, and anion vacancies' 0.5 eV."}, "notes": ["Charges from +1 to −1 were calculated, in a supercell of 96 atoms whose images lie 12.6 Å apart. There, at one mean-value k-point, away from Γ, VASP relaxed six defect structures with PBEsol, and then, with r²SCAN, the best at each charge that the defect held. A relaxation stops, often at its first step in the second functional, once it is predicted to gain under 4 meV more in the first or 8 meV in the second, and that gain is counted. One that runs out of steps may have up to 50 meV left. The size correction (after Kumagai and Oba) uses a static permittivity of 26 to 30 by axis.", "This method can miss carriers that trap themselves on low-spin Co in its oxides, so it may miss one on Pt here, and a shallow level may in truth be deep.", "A shallow level's depth isn't the hybrid's own, since the model takes its mass and permittivity from the study in r²SCAN.", "The remaining notes are on the crystal's structure and ground state.", "The ground state's band edges weren't searched for again with spin–orbit coupling, so its gap with that may be too wide. The ground state's two gaps alone don't show whether spin–orbit coupling has inverted the bands.", "r²SCAN puts Cu's and Ag's filled d levels too high, so such a compound's gap is typically 0.6 to 1.1 eV too narrow, and can close.", "With spin–orbit coupling a gap in r²SCAN is usually too narrow, unless the bands are inverted, so it needn't be nearer the real one than the gap without."], "caution": "Some of these results are doubtful; see the notes after them.", "values": {"host_band_gap_eV": 1.28, "stable_charges": [0, -1], "transition_levels": [{"charges": "0/-1", "above_valence_band_eV": 0.01, "below_conduction_band_eV": 1.26, "kind": "shallow acceptor"}]}, "structure": {"cell": {"a": 4.951, "b": 7.755, "c": 12.642}, "sites": [["Bi", "4a", 0.0901, 0.1191, 0.1307], ["Cu", "4a", 0.0226, 0.119, 0.4389], ["Pt", "4a", 0.0049, 0.6324, 0.7496], ["S", "4a", 0.2342, 0.6357, 0.9127], ["S", "4a", 0.2392, 0.1266, 0.9109], ["S", "4a", 0.2379, 0.3809, 0.704]], "relaxed_in": "r²SCAN", "starting_structure": "a calculated one from the Materials Project"}, "ground_state": {"method": "r²SCAN", "program": "our DFT code", "energy_above_hull_meV_per_atom": 0, "magnetic_order": "none"}, "notes_on_the_results": {"notes": ["VASP then ran HSE06 on two of the defect's structures and on the perfect cell, with the atoms held. Those are the states that were stable in r²SCAN or might become so, and the hybrid hasn't tested any other charge. The valence-band top is the perfect cell's highest level, moved by r²SCAN's step from its k-point to the true top, and the gap of 1.3 eV is HSE06's by our DFT code. These values leave out spin–orbit coupling, which narrows the ground state's gap by 0.21 eV.", "As the Fermi level rises through the gap, the defect's charge goes from 0 to −1. (0/−1) is shallow: no deeper state of its hole was found, and a hydrogen-like model with a calculated band mass of 0.7 free-electron masses binds it by roughly 0.012 eV. No positive state was found to be stable in the gap.", "Counting from the valence-band top, the study from r²SCAN's energies, in the same gap, has (0/−1) shallow, about 0.012 eV from the valence-band top by a hydrogen-like model.", "At a charge of −1, its 4 nearest S (at first 2.28 Å away) move about 0.05 Å inwards.", "In HSE06 some of the charge is in a band at a charge of 0, so that state is left out.", "These further numbers aren't settled. A state at a charge of 0 isn't counted, since some of the charge is in a band. If it is counted, then by HSE06's own states, at 0 and −1, (0/−1) lies 0.10 eV above the valence-band top. The energy of so spread a hole depends on the cell. At its one k-point, the perfect crystal's highest filled level lies 0.07 eV below the valence-band top, and the hole gains up to 0.07 eV by exchange with itself."]}, "run_times": {"this_property": ["Our DFT code, r²SCAN single point (24 atoms, 24 k-points): 28 s on 4 vCPUs (AMD EPYC).", "Our DFT code, HSE06 single point with band energies (24 atoms, 54 k-points, bands at 7 k-points): 7.6 min on 32 vCPUs (AMD EPYC).", "Our DFT code, r²SCAN single point with band energies (24 atoms, 48 k-points, bands at 4 k-points): 53 s on 4 vCPUs (AMD EPYC).", "Our DFT code, r²SCAN DFPT Γ-point phonons, permittivity and Born charges with their ground state (24 atoms, 96 k-points, 288-point k-mesh for the density and further k-points of its own for the field's response): 14 min on 16 vCPUs (AMD EPYC).", "pydefect, finite-size charge corrections, 6 runs: 2 to 3 s each on 4 vCPUs, summing to 14 s.", "Its runs, timed or not, include those on the perfect crystal, and the semilocal search for the defect's structures."]}}